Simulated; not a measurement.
{"formula": "La3SnO6", "space_group": "R-3", "property": "surface energy and band edges", "of": {"face": "(2 1 -3 4)", "termination": "LaO, with LaO at 0.12 Å and La2Sn2O8 at 0.48 Å beneath it as cut"}, "method": {"name": "r²SCAN on a slab", "program": "dft"}, "notes": ["The cut breaks 10.0 La–O (2.35 to 2.55 Å) and 2.5 Sn–O (2.10 to 2.50 Å) bonds per nm², for the two new faces together.", "The slab is bare and stoichiometric. A learned potential (PET-OMat) chose its cut and starting positions, from which r²SCAN relaxed it, with its middle held.", "The values leave out spin–orbit coupling.", "The remaining notes are on the crystal's structure and ground state.", "The gap in r²SCAN is typically 20 to 30% too narrow, by our tests."], "caution": "Some of these results are doubtful; see the notes after them.", "structure": {"cell": {"a": 10.299, "c": 11.44}, "sites": [["La", "18f", 0.0394, 0.2662, 0.203], ["Sn", "3a", 0, 0, 0], ["Sn", "3b", 0, 0, 0.5], ["O", "18f", 0.0274, 0.1756, 0.8899], ["O", "18f", 0.0363, 0.2359, 0.4068]], "relaxed_in": "r²SCAN", "starting_structure": "a calculated one from the Alexandria database", "slab": {"atoms": 160, "thickness_A": 17.4, "surface_cell": {"a": 7.06, "b": 22.76, "gamma": 87.8}}}, "values": {"surface_energy_J_per_m2": null, "ionisation_energy_eV": null, "electron_affinity_eV": null}, "ground_state": {"method": "r²SCAN", "program": "dft", "energy_above_hull_meV_per_atom": 104, "magnetic_order": "none"}, "notes_on_the_results": {"notes": ["More than 3.5 Å below the face, neighbouring atoms move 0.5 Å against each other as the slab relaxes, so it may no longer be a piece of this crystal. So its figures are unreliable, and none is given as a value."], "on_the_method": {"known_error": "None applies, since it gives no value."}}, "run_times": {"this_property": ["The learned potential PET-OMat, first guess at the structure, which DFT may not use (20 atoms): 13 s on 4 vCPUs (AMD EPYC).", "The learned potential PET-OMat, screening and relaxations of candidate slabs, 3 runs (at most 128 atoms): from 1.9 min (1 face) to 12 min (14 faces) on 16 vCPUs (AMD EPYC), summing to 16 min.", "r²SCAN single point, 4 runs: from 12 s (20 atoms, 28 k-points) to 2.1 min (100 atoms, 4 k-points, cell with vacuum) on 4 vCPUs, summing to 3.2 min.", "r²SCAN single point, 5 runs: from 39 s (80 atoms, 6 k-points, cell with vacuum) to 5.2 min (200 atoms, 4 k-points, cell with vacuum) on 16 vCPUs, summing to 12 min.", "r²SCAN relaxation in a fixed cell, 2 runs (cell with vacuum): 6 s (80 atoms, 6 k-points, 8 steps) and 9 s (120 atoms, 2 k-points, 12 steps) on one H100 GPU.", "r²SCAN relaxation in a fixed cell (200 atoms, 2 k-points, cell with vacuum, 12 steps): 4.5 min on 16 vCPUs (AMD EPYC).", "r²SCAN single point with band energies (200 atoms, 4 k-points, bands at 14 k-points, cell with vacuum): 6.2 min on 16 vCPUs (AMD EPYC).", "r²SCAN single point with band energies (20 atoms, 3×3×3 k-mesh, bands at 1 k-point): 5 s on 4 vCPUs (AMD EPYC 9R45).", "HSE06 single point with band energies (20 atoms, 32 k-points, bands at 2 k-points): 31 s on 16 vCPUs (AMD EPYC).", "r²SCAN single point with band energies (20 atoms, 32 k-points, bands at 1 k-point): 7 s on 4 vCPUs (AMD EPYC).", "r²SCAN single point with band energies, 3 runs (cell with vacuum): from 84 s (60 atoms, 9 k-points, bands at 20 k-points) to 4.8 min (160 atoms, 3 k-points, bands at 11 k-points) on 16 vCPUs (Intel Xeon), summing to 11 min.", "r²SCAN single point (120 atoms, 2 k-points, cell with vacuum): 4 s on one H100 GPU.", "r²SCAN single point, 7 runs (cell with vacuum): from 27 s (40 atoms, 9 k-points) to 1.7 min (160 atoms, 3 k-points) on 16 vCPUs (Intel Xeon), summing to 6.0 min.", "r²SCAN single point, 3 runs: from 19 s (20 atoms, 36 k-points) to 33 s (40 atoms, 4 k-points, cell with vacuum) on 4 vCPUs (Intel Xeon), summing to 78 s.", "HSE06 single point, 3 runs (cell with vacuum): from 64 s (40 atoms, 4 k-points) to 4.3 min (120 atoms, 2 k-points) on 16 vCPUs, summing to 7.4 min.", "r²SCAN relaxation in a fixed cell, 5 runs (cell with vacuum): from 50 s (40 atoms, 9 k-points, 12 steps) to 4.3 min (120 atoms, 6 k-points, 11 steps) on 16 vCPUs (Intel Xeon), summing to 13 min.", "Together these used 21 vCPU-hours and 18 s of an H100.", "These runs were for 5 cuts of its faces together."]}}